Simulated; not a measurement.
{"formula": "KTl2UI6", "space_group": "R3", "property": "band gap", "method": {"name": "HSE06, without phonons or spin–orbit coupling", "program": "dft", "known_error": "We have no test on such magnets, and in our tests on four magnetic dioxides of actinides HSE06 missed the measured gap by 0.3 eV on average."}, "notes": ["The least direct gap is taken within one spin.", "Spin–orbit coupling, which is left out, may narrow this gap.", "In our tests on 202 insulators with thallium, it took 0.15 eV off the gap in the median, and up to 1.0.", "Coordinates of k are in the reciprocal axes of the conventional cell.", "The remaining notes are on the crystal's structure and ground state.", "The ground state's moments on uranium are the spins alone, without the orbital moments that spin–orbit coupling brings. The real moments on uranium, and their order, may be quite different, or they may vanish.", "r²SCAN+U can choose the wrong magnetic order, or give one to a crystal that really has none."], "caution": "The crystal's structure or ground state is in some doubt; see the notes after the results.", "structure": {"cell": {"a": 8.7, "c": 22.428}, "sites": [["K", "3a", 0, 0, 0], ["Tl", "3a", 0, 0, 0.198], ["Tl", "3a", 0, 0, 0.7086], ["U", "3a", 0, 0, 0.5084], ["I", "9b", 0.0074, 0.7184, 0.5963], ["I", "9b", 0.0524, 0.3426, 0.0992]], "relaxed_in": "r²SCAN+U (U = 1 eV on uranium)", "starting_structure": "a calculated one from the Alexandria database"}, "values": {"band_gap_eV": 2.99, "gap_type": "indirect", "valence_top_at": "Γ", "conduction_bottom_at": "zone-boundary point k = (0.5, 0, 0.5)", "least_direct_gap_eV": 3.04, "least_direct_gap_at": "zone-boundary point k = (0.5, 0, 0.5)", "band_gap_with_spin_orbit_eV": null, "sizes_of_the_largest_moments_within_atomic_spheres_μB": {"U": 2.86}}, "ground_state": {"method": "r²SCAN+U", "program": "dft", "energy_above_hull_meV_per_atom": 28, "band_gap_eV": 2.41, "band_gap_with_spin_orbit_eV": 1.96, "magnetic_order": "ferromagnetic", "kind_of_order_is_decided_in_this_method": false}, "notes_on_the_results": {"notes": ["Both edges belong to the majority spin.", "HSE06 with spin–orbit coupling isn't set up here for magnets. The change that the coupling makes in r²SCAN+U would leave a gap of 2.55 eV, but what it does to this partly filled shell there needn't hold in HSE06.", "The remaining notes are on the crystal's structure and ground state.", "The magnetic order is undecided, since the lowest states are too close to rank with confidence. The spins lie 8.7 Å or more apart and hardly couple, so they would be paramagnetic at all but the lowest temperatures.", "The gap depends on the order: in r²SCAN+U and on the same k-points, another state, with opposed spins and no net moment, has a gap that is 0.07 eV wider."]}, "run_times": {"this_property": ["HSE06 single point with band energies, 2 runs (10 atoms, 16 k-points, bands at 2 k-points, spin-polarised): 4.4 to 11 min each on 16 vCPUs (Intel Xeon).", "PBEsol+U single point, 4 runs (10 atoms, 9 k-points, spin-polarised): 19 s to 4.6 min each on 4 vCPUs (Intel Xeon), summing to 11 min.", "PBEsol+U search for the lowest filling of the orbitals (10 atoms, 9 k-points, spin-polarised, light settings): 7.7 min on 4 vCPUs (Intel Xeon).", "Together these used 5.2 vCPU-hours."]}}